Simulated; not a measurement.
{"formula": "PbBi2O6", "space_group": "P4_2/mnm", "property": "relaxed structure and formation energy", "method": {"name": "r²SCAN", "program": "dft", "known_error": "On oxides and halides in our tests, it missed measured formation enthalpies by 0.07 eV per atom and volumes by 1% on average. Its competing phases and elements may have used any of our builds. Put on one zero, their energies agreed within 0.13 meV per atom in nine of ten, but about one magnetic run in fifty ended in another state."}, "notes": ["A learned potential took the relaxation's first steps, and DFT finished it. No distortion of lower symmetry was looked for, except any that an order of spins or orbitals brings, so the crystal may be unstable against one.", "The values with spin–orbit coupling rest on a further run, with no atom moved. All the others leave it out. In our tests on four compounds of Pb, formation energies lay 0.12 eV per atom below measured enthalpies on average without the coupling, and 0.03 below with it.", "The hull is built from a list of measured and predicted phases of these elements, in the same method. Most of those were relaxed by a learned potential and then loosely by DFT, which in a few left the potential's cell as it was.", "Without spin–orbit coupling, which lowers free atoms of Tl, Pb, Bi and Po, the cohesive energy is too high.", "The states at the Fermi level are averaged over about 0.1 eV.", "A label such as O1 counts that element's sites, in the structure's order.", "The formation energy is relative to fcc Pb, rhombohedral Bi and O₂ molecules."], "caution": "Some of these results are doubtful; see the notes after them.", "values": {"formation_energy_eV_per_atom": -0.998, "energy_above_hull_meV_per_atom": 61, "cohesive_energy_eV_per_atom": 3.71, "band_gap_eV": 0.0, "states_at_fermi_level_per_eV_per_atom": 0.3, "unenhanced_sommerfeld_coefficient_mJ_per_K2_per_mol_of_atoms": 0.7, "density_g_per_cm3": 8.92, "volume_Å3_per_atom": 14.92, "magnetic_order": "none", "formation_energy_with_spin_orbit_eV_per_atom": -0.857, "band_gap_with_spin_orbit_eV": 0.0, "states_at_fermi_level_with_spin_orbit_per_eV_per_atom": 0.3, "dimensions_of_bonding": 3, "is_polar": false, "nearest_neighbours_Å": {"Pb–O": 2.19, "Bi–O": 2.21}, "neighbours": {"Pb": "6 O (2 at 2.19 and 4 at 2.21 Å) [PbO₆ octahedron, angles 77 to 103°]", "Bi": "6 O (2 at 2.21 and 4 at 2.23 Å) [BiO₆ octahedron, angles 76 to 104°]", "O1": "1 Pb at 2.19 Å and 2 Bi at 2.23 Å", "O2": "1 Pb at 2.21 Å and 2 Bi at 2.21 and 2.23 Å"}, "shortest_distances_of_other_pairs_Å": {"Pb–Bi": 3.49, "Bi–Bi": 3.5}, "lowest_mixture_of_other_formulas": [{"formula": "Pb2Bi2O7", "space_group": "Fdd2", "share_of_atoms": 0.611, "formation_energy_eV_per_atom": -1.13, "structure_is_by_analogy": true}, {"formula": "BiO2", "space_group": "C2/c", "share_of_atoms": 0.333, "formation_energy_eV_per_atom": -1.1, "structure_is_from": "the Materials Project"}, {"formula": "O2", "space_group": "C2/m", "share_of_atoms": 0.056, "formation_energy_eV_per_atom": -0.028, "structure_is_from": "the Materials Project"}], "energy_above_that_mixture_meV_per_atom": 61}, "measured": ["Measured on PbBi2O6 (PbSb2O6 type, P-31m): band gap 1.92 eV.", "Measured on PbBi2O6 (phase not stated): optical gap 1.92 eV (diffuse reflectance)."], "structure": {"cell": {"a": 5.063, "c": 10.479}, "sites": [["Pb", "2a", 0, 0, 0], ["Bi", "4e", 0, 0, 0.3331], ["O", "4f", 0.3065, 0.3065, 0], ["O", "8j", 0.3088, 0.3088, 0.3343]], "relaxed_in": "r²SCAN", "before_relaxation": {"source": "a calculated one from the Open Quantum Materials Database", "space_group": "P4_2/mnm", "cell": {"a": 5.08, "c": 10.53}, "sites": [["Pb", "2a", 0, 0, 0], ["Bi", "4e", 0, 0, 0.3332], ["O", "4f", 0.3061, 0.3061, 0], ["O", "8j", 0.3084, 0.3084, 0.3338]]}}, "notes_on_the_results": {"notes": ["Through its 6 O, Pb shares edges with 2 Bi, and corners with 8 Bi. Through its 6 O, Bi shares edges with 1 Pb and 1 Bi, and corners with 4 Pb and 4 Bi (Bi–O–Bi 128°).", "Learned potentials relaxed some other structures of this formula and put them higher, and DFT didn't calculate them, so one may still be lower. The nearest is in space group P-31m, and is estimated to lie about 30 meV per atom higher.", "The relaxed crystal is itself among the listed phases, one from OQMD.", "No moments survive from a start with parallel spins.", "It has no gap, as the valence and conduction bands overlap, by at least 0.33 eV.", "With spin–orbit coupling it has no gap, as the valence and conduction bands overlap by at least 0.33 eV. Without it there is none, as they overlap by at least 0.33 eV. The two overlaps come from different k-points, so a change in them needn't all be the coupling's.", "By the formula's charges, its Bi has a partly filled s shell, so in the real crystal those ions may split into two valences and open a gap. In our tests BaBiO₃, SrBiO₃ and BiO₂ were metals with one Bi site, but had gaps in lower forms with two."]}, "run_times": {"relaxation_and_ground_state": ["The learned potential PET-MAD, first guess at the structure, which DFT may not use (18 atoms): 12 s on 4 vCPUs (AMD EPYC).", "r²SCAN single point, 4 runs (18 atoms): from 9 s (64 k-points, light settings) to 30 s (384 k-points) on 4 vCPUs, summing to 63 s.", "r²SCAN relaxation (18 atoms, 144 k-points, 6 steps): 61 s on 4 vCPUs (AMD EPYC 7R43).", "r²SCAN single point with band energies, 4 runs (18 atoms, 192 k-points): from 11 s (bands at 7 k-points) to 57 s (bands at 271 k-points) on 4 vCPUs, summing to 1.9 min.", "r²SCAN single point with density of states (18 atoms, 64 k-points, 512-point k-mesh for the density of states): 38 s on 4 vCPUs (Intel Xeon Platinum 8488C).", "r²SCAN+SOC single point with density of states (18 atoms, 64 k-points, 512-point k-mesh for the density of states): 40 s on 4 vCPUs (AMD EPYC 9R45).", "r²SCAN+SOC single point with band energies (18 atoms, 64 k-points, bands at 14 k-points): 26 s on 4 vCPUs (Intel Xeon 6975P-C).", "Together these used 24 vCPU-minutes."]}}